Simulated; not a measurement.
{"material": "amorphous SiO₂/largely crystalline HfO₂ with an oxide layer of 50% Cs and 50% Gd", "family": "dipole layers between amorphous silica and largely crystalline hafnia", "design": {"dopant": "Gd", "codopant": "Cs", "share": 50}, "added_cations_1e14_per_cm2": {"Cs": 3.63, "Gd": 3.63}, "method": "Learned potentials made this structure. NEP89 quenched the two films, and PET-MAD relaxed them, and then, with every mass set to 25 u, melted the middle of the stack at 5000 K, held it at 3200 K for 4.5 ps, cooled it to 1400 K in 9 ps and then to 100 K, and relaxed it. r²SCAN in VASP at 420 eV (PAW, Γ point, dipole correction) then relaxed it for up to 12 steps, towards 0.12 eV/Å. Atoms tagged 0 stayed where the potentials put them, and those tagged 2 moved as one body. A threshold shift is the vacuum step of a blank, which is the same stack with a layer of HfO₂, less this stack's. The learned potential is poor for open 4f shells, so it melted Y in place of Gd, and only the DFT relaxation tells the two apart. There Gd is trivalent, with its 4f electrons held in the core, so their levels are left out of the gap. Our DFT code has no PAW file of Eu, Gd or Yb with 4f in the core, so VASP calculated these cells. The undoped ones are our DFT code's.", "check_against_measurements": "This method missed its check: for six elements, differences between mean shifts were 0.32 V off, where 0.25 was allowed and predicting no change gives 0.44. That supports a large change's direction, and not its size. The other quantities are unchecked. No measured shift was compared for Cs. Measured with Gd alone, in other stacks: about −0.35 V from a cap of unknown dose, though +0.11 V without the gate's silicon overlayer (Caraveo-Frescas et al., Applied Physics Letters, 2012).", "limits": "There is no silicon channel, gate metal or fixed charge, and the layer was put at the interface by hand. The potentials have no explicit long-range electrostatics. PET-MAD's energies favour large dipoles more than r²SCAN's do, so it probably exaggerates differences between layers. The slab's free faces can set its gap. The melt's height is fixed by an assumed volume for each oxide, which the added thickness mostly repeats.", "note": "This is one small glass. Its step scatters from glass to glass by 0.6 to 1.2 V, depending on the layer, so only the mean of many is a prediction. A state's shares are of its weight inside VASP's PAW spheres, and another division would give other shares.", "zero_of_the_shifts": "The blank only adds HfO₂ to HfO₂, which should shift nothing, yet its vacuum step lies 0.26 ± 0.05 V from that of the stack with no layer, for an unknown cause. So the zero of these shifts is unsure by about that much, and those from the blank were mostly more negative than the measured ones.", "threshold_shift_of_all_cells_V": {"mean": -1.103, "standard_error": 0.09, "cells": 126, "mean_from_the_stack_with_no_layer": -0.842}, "r2SCAN": {"vacuum_step_hafnia_less_silica_eV": 0.237, "slab_gap_eV": 3.136, "highest_filled_state_shares": {"O": 0.87, "Si": 0.0, "Hf": 0.06, "Gd": 0.03, "Cs": 0.04}, "lowest_empty_state_shares": {"O": 0.52, "Si": 0.35, "Hf": 0.03, "Gd": 0.04, "Cs": 0.07}, "threshold_shift_V": -1.121, "largest_force_left_eV_per_angstrom": 0.237, "dopants": {"Cs": {"effective_coordination_number": 4.58, "oxygen_bond_angstrom": 3.076, "share_of_its_oxygens_on_Si": 0.38, "share_of_its_oxygens_on_Hf": 0.67}, "Gd": {"effective_coordination_number": 5.69, "oxygen_bond_angstrom": 2.275, "share_of_its_oxygens_on_Si": 0.0, "share_of_its_oxygens_on_Hf": 1.0}}, "Si_O_Si_bridges": 48, "oxygens_on_one_Si": 1, "O_O_bonds": 0}, "structure_from_the_learned_potentials": {"cell_angstrom": [10.5, 10.5, 30.0], "elements": "O Si O O O O Si O O O Si O O Si O O Si Si Si O O Si O O O Si Si O Si O O O Si O O Si Si O O Si O Si O Si O O O O Si Si O O Si O O Si O O Si O O O O O O O Si O O O Si O O O Hf O O O O O Hf O O Hf O O Hf O O O Hf O O O Hf O O O Hf O Hf O O O O O O O O O O O Hf O O Hf Hf Hf O O Hf O O Hf Hf Hf Hf Hf Hf Hf O O O Hf Hf Hf O O O O O O Hf O O Gd O O Gd O O O Cs Gd O Gd Cs Cs O Cs", "tags": "0100100010110011011101001011001101001001100010000001001000010111011011111122122211121122122121122121112221121222221121222221212221111111211112121111111111111111", "positions_angstrom": [[7.891, 5.193, 6.414], [9.326, 1.831, 10.456], [6.822, 0.282, 8.143], [1.609, 0.13, 8.094], [1.866, 1.53, 10.378], [0.536, 1.276, 5.972], [8.693, 3.921, 7.078], [8.406, 7.182, 8.115], [3.516, 9.08, 12.058], [0.491, 7.145, 8.007], [8.794, 4.723, 10.17], [7.792, 1.732, 9.976], [2.058, 3.404, 5.464], [9.74, 7.282, 9.053], [9.679, 6.103, 10.214], [7.078, 8.954, 10.024], [4.563, 2.6, 8.352], [2.348, 8.111, 11.408], [3.238, 5.193, 12.013], [7.296, 5.057, 10.715], [5.439, 8.671, 7.847], [9.952, 9.42, 11.255], [3.94, 5.146, 5.325], [1.858, 6.798, 5.734], [3.07, 5.326, 10.237], [4.308, 0.776, 6.023], [5.999, 6.027, 11.035], [0.925, 8.908, 11.732], [6.03, 9.64, 8.997], [7.02, 7.79, 5.941], [6.028, 9.836, 12.276], [3.984, 1.165, 11.964], [7.302, 1.797, 8.409], [9.813, 8.742, 9.781], [4.41, 7.724, 5.579], [0.564, 7.515, 6.411], [7.107, 8.754, 11.627], [9.622, 7.086, 5.783], [4.414, 2.258, 5.275], [3.139, 2.275, 11.074], [9.78, 0.575, 11.403], [1.221, 1.483, 8.896], [6.127, 2.892, 8.45], [3.434, 6.524, 6.061], [4.943, 5.249, 11.968], [3.928, 3.719, 7.398], [5.436, 10.142, 5.666], [4.317, 1.161, 7.615], [8.194, 6.815, 6.534], [3.628, 3.622, 5.809], [8.135, 2.38, 7.125], [2.399, 6.705, 12.183], [0.884, 2.815, 6.393], [3.536, 6.479, 7.671], [10.128, 1.576, 9.097], [1.424, 10.497, 6.472], [8.848, 4.271, 8.638], [2.868, 0.084, 5.736], [5.616, 8.594, 6.23], [9.421, 3.404, 11.019], [0.703, 9.109, 6.153], [6.59, 7.258, 11.966], [2.721, 3.546, 11.943], [4.842, 10.197, 9.964], [10.112, 3.799, 6.304], [4.088, 2.676, 9.861], [3.611, 6.531, 9.305], [1.507, 2.741, 7.909], [5.228, 6.638, 9.744], [8.647, 8.922, 12.134], [4.57, 10.2, 11.561], [2.782, 7.876, 9.85], [4.901, 8.85, 19.199], [2.991, 0.39, 17.392], [10.125, 0.628, 23.196], [8.378, 10.012, 22.909], [8.373, 8.786, 19.212], [6.626, 9.69, 24.721], [8.376, 7.288, 22.717], [8.373, 2.038, 22.709], [1.278, 1.698, 17.32], [3.194, 5.097, 13.724], [4.769, 0.923, 19.214], [4.875, 8.542, 24.298], [10.172, 6.067, 21.072], [1.289, 0.856, 19.273], [1.374, 8.544, 24.302], [1.374, 4.765, 22.911], [6.667, 0.875, 21.048], [4.874, 10.013, 22.906], [8.374, 3.289, 24.295], [6.605, 3.463, 20.805], [8.376, 4.763, 22.909], [10.195, 0.401, 17.173], [8.321, 2.262, 20.573], [3.126, 1.997, 24.665], [3.13, 7.248, 24.674], [8.299, 2.18, 15.221], [6.625, 5.877, 23.2], [3.091, 0.885, 21.067], [8.593, 7.239, 20.528], [8.498, 6.019, 18.914], [4.873, 4.764, 22.91], [6.622, 7.249, 24.669], [6.624, 1.997, 24.663], [3.091, 6.08, 20.987], [10.093, 0.832, 21.131], [4.871, 7.289, 22.714], [1.376, 6.018, 18.989], [4.873, 2.038, 22.709], [10.121, 1.996, 24.668], [1.374, 10.014, 22.908], [3.124, 0.628, 23.194], [1.372, 7.291, 22.719], [1.728, 3.256, 18.688], [10.113, 10.044, 19.52], [8.376, 8.541, 24.3], [3.327, 4.081, 15.407], [3.124, 9.69, 24.722], [1.371, 2.041, 22.712], [4.873, 3.289, 24.295], [10.126, 9.688, 24.725], [10.122, 7.246, 24.677], [1.354, 7.396, 20.531], [10.124, 5.879, 23.203], [1.428, 2.328, 20.644], [1.373, 3.291, 24.297], [6.627, 0.626, 23.194], [3.124, 5.879, 23.202], [4.673, 7.366, 20.555], [1.326, 8.864, 18.971], [3.142, 3.473, 20.755], [10.245, 3.077, 17.046], [8.564, 1.802, 17.044], [3.108, 4.857, 19.027], [4.857, 2.349, 20.611], [6.624, 4.437, 24.723], [6.629, 6.52, 20.928], [3.082, 5.204, 16.957], [6.683, 0.749, 17.185], [4.748, 6.112, 18.993], [10.124, 4.436, 24.725], [3.112, 10.09, 19.388], [3.123, 4.437, 24.725], [4.793, 3.454, 18.721], [6.596, 4.864, 19.143], [8.068, 3.284, 18.562], [8.57, 0.886, 19.136], [6.664, 10.196, 19.107], [3.024, 8.604, 20.846], [5.06, 3.31, 15.616], [10.119, 3.306, 20.518], [6.506, 2.652, 13.194], [4.789, 1.773, 17.162], [10.189, 8.576, 20.911], [10.143, 4.534, 18.741], [0.273, 8.04, 16.455], [10.383, 3.598, 14.063], [2.244, 2.47, 15.715], [4.694, 7.491, 15.059]]}, "structure_after_r2SCAN": {"cell_angstrom": [10.5, 10.5, 30.0], "elements": "O Si O O O O Si O O O Si O O Si O O Si Si Si O O Si O O O Si Si O Si O O O Si O O Si Si O O Si O Si O Si O O O O Si Si O O Si O O Si O O Si O O O O O O O Si O O O Si O O O Hf O O O O O Hf O O Hf O O Hf O O O Hf O O O Hf O O O Hf O Hf O O O O O O O O O O O Hf O O Hf Hf Hf O O Hf O O Hf Hf Hf Hf Hf Hf Hf O O O Hf Hf Hf O O O O O O Hf O O Gd O O Gd O O O Cs Gd O Gd Cs Cs O Cs", "tags": "0100100010110011011101001011001101001001100010000001001000010111011011111122122211121122122121122121112221121222221121222221212221111111211112121111111111111111", "positions_angstrom": [[7.891, 5.193, 6.414], [9.338, 1.825, 10.452], [6.822, 0.282, 8.143], [1.609, 0.13, 8.094], [1.866, 1.509, 10.374], [0.536, 1.276, 5.972], [8.693, 3.921, 7.078], [8.406, 7.182, 8.115], [3.503, 9.081, 12.027], [0.491, 7.145, 8.007], [8.8, 4.718, 10.174], [7.805, 1.738, 9.968], [2.058, 3.404, 5.464], [9.74, 7.282, 9.053], [9.682, 6.104, 10.205], [7.085, 8.949, 10.009], [4.563, 2.6, 8.352], [2.356, 8.085, 11.41], [3.234, 5.167, 12.024], [7.301, 5.028, 10.714], [5.439, 8.671, 7.847], [9.956, 9.401, 11.252], [3.94, 5.146, 5.325], [1.858, 6.798, 5.734], [3.055, 5.299, 10.222], [4.308, 0.776, 6.023], [5.993, 5.987, 11.042], [0.921, 8.872, 11.724], [6.03, 9.64, 8.997], [7.02, 7.79, 5.941], [6.04, 9.829, 12.249], [3.994, 1.155, 11.972], [7.302, 1.797, 8.409], [9.815, 8.744, 9.767], [4.41, 7.724, 5.579], [0.564, 7.515, 6.411], [7.104, 8.73, 11.615], [9.622, 7.086, 5.783], [4.414, 2.258, 5.275], [3.147, 2.25, 11.073], [9.784, 0.558, 11.385], [1.221, 1.483, 8.896], [6.127, 2.892, 8.45], [3.434, 6.524, 6.061], [4.933, 5.196, 11.95], [3.928, 3.719, 7.398], [5.436, 10.142, 5.666], [4.317, 1.161, 7.615], [8.194, 6.815, 6.534], [3.628, 3.622, 5.809], [8.135, 2.38, 7.125], [2.395, 6.672, 12.168], [0.884, 2.815, 6.393], [3.536, 6.479, 7.671], [10.128, 1.575, 9.082], [1.424, 10.497, 6.472], [8.848, 4.271, 8.638], [2.868, 0.084, 5.736], [5.616, 8.594, 6.23], [9.448, 3.4, 11.002], [0.703, 9.109, 6.153], [6.604, 7.23, 11.926], [2.692, 3.526, 11.897], [4.844, 10.2, 9.958], [10.112, 3.799, 6.304], [4.086, 2.648, 9.852], [3.613, 6.506, 9.309], [1.507, 2.741, 7.909], [5.233, 6.588, 9.73], [8.649, 8.898, 12.12], [4.574, 10.185, 11.562], [2.792, 7.855, 9.845], [5.167, 8.719, 19.066], [3.287, 0.202, 17.295], [10.422, 0.518, 23.072], [8.675, 9.902, 22.785], [8.712, 8.664, 19.061], [6.923, 9.58, 24.596], [8.673, 7.178, 22.593], [8.67, 1.928, 22.585], [1.592, 1.545, 17.233], [3.146, 5.011, 13.716], [5.033, 0.81, 19.113], [5.171, 8.432, 24.174], [10.452, 5.953, 20.941], [1.586, 0.716, 19.159], [1.671, 8.434, 24.177], [1.671, 4.655, 22.787], [6.963, 0.774, 20.929], [5.171, 9.903, 22.782], [8.671, 3.179, 24.171], [6.914, 3.342, 20.662], [8.672, 4.653, 22.785], [10.5, 0.267, 17.05], [8.626, 2.144, 20.461], [3.423, 1.887, 24.541], [3.426, 7.138, 24.55], [8.614, 2.027, 15.117], [6.922, 5.767, 23.076], [3.372, 0.765, 20.959], [8.893, 7.132, 20.407], [8.817, 5.952, 18.762], [5.169, 4.655, 22.786], [6.918, 7.139, 24.544], [6.921, 1.887, 24.539], [3.4, 5.962, 20.889], [10.408, 0.702, 21.017], [5.168, 7.179, 22.59], [1.696, 5.895, 18.917], [5.169, 1.928, 22.585], [10.418, 1.886, 24.544], [1.671, 9.904, 22.784], [3.421, 0.518, 23.07], [1.668, 7.181, 22.595], [2.051, 3.102, 18.604], [10.422, 9.917, 19.428], [8.673, 8.431, 24.176], [3.596, 4.031, 15.353], [3.42, 9.58, 24.597], [1.668, 1.931, 22.587], [5.17, 3.179, 24.171], [10.423, 9.578, 24.6], [10.419, 7.136, 24.553], [1.647, 7.276, 20.428], [10.421, 5.769, 23.079], [1.732, 2.192, 20.542], [1.67, 3.182, 24.173], [6.923, 0.516, 23.069], [3.42, 5.77, 23.078], [4.962, 7.247, 20.452], [1.619, 8.722, 18.857], [3.44, 3.346, 20.678], [10.586, 2.917, 16.923], [8.885, 1.676, 16.944], [3.398, 4.716, 18.981], [5.163, 2.235, 20.507], [6.921, 4.328, 24.599], [6.924, 6.416, 20.786], [3.306, 5.083, 16.921], [6.981, 0.652, 17.08], [5.0, 6.017, 18.872], [10.421, 4.327, 24.601], [3.391, 9.979, 19.309], [3.419, 4.328, 24.601], [5.068, 3.348, 18.64], [6.898, 4.76, 18.989], [8.383, 3.154, 18.435], [8.9, 0.77, 19.024], [6.961, 10.076, 19.005], [3.318, 8.483, 20.726], [5.362, 3.343, 15.535], [10.423, 3.156, 20.392], [6.738, 2.568, 13.181], [5.057, 1.692, 17.043], [10.485, 8.458, 20.797], [10.459, 4.423, 18.628], [0.06, 7.858, 16.462], [10.726, 3.343, 13.957], [2.697, 2.329, 15.718], [4.281, 7.754, 16.327]]}, "run_times": ["melt and quench of 2 cells with the learned potential PET-MAD, 64 runs (160 atoms): 2,176 to 5,678 s each on 4 vCPUs (AMD EPYC, Intel Xeon).", "r²SCAN relaxation in VASP, 126 runs (160 atoms): 1,190 to 7,216 s each on 16 vCPUs (AMD EPYC, Intel Xeon).", "HSE06 single point in VASP, 4 runs (160 atoms): 1,273 to 1,780 s each on 16 vCPUs (AMD EPYC, Intel Xeon)."]}